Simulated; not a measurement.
{"formula": "C20H13Cl2N3", "space_group": "P-1", "property": "spin–orbit splittings at the band edges", "method": {"name": "r²SCAN with spin–orbit coupling", "program": "dft", "known_error": "In our tests on 11 semiconductors with no atom heavier than tellurium, r²SCAN's split-off energies were typically 5% under the measured ones (in Carrier and Wei, arXiv:cond-mat/0403409), while its gaps are usually too narrow, and its spin splittings have had only one test against measurement (Sakano et al., arXiv:1205.3005)."}, "notes": ["The bands, and so the gap, were made self-consistent with spin–orbit coupling, with no atom moved.", "The crystal has an inversion, which with time reversal keeps every level twofold, so no band's spins are split.", "Coordinates of k are in the reciprocal axes of the conventional cell.", "The remaining notes are on the crystal's structure and ground state.", "In a crystal of molecules, the gap in r²SCAN+rVV10 was typically 35 to 45% narrower than by G₀W₀ in our tests."], "structure": {"cell": {"a": 5.716, "b": 11.703, "c": 12.437, "alpha": 107.68, "beta": 91.06, "gamma": 91.51}, "sites": [["C", "2i", 0.0053, 0.283, 0.0358], ["C", "2i", 0.022, 0.1663, 0.7124], ["C", "2i", 0.0598, 0.1422, 0.1381], ["C", "2i", 0.0803, 0.2148, 0.5086], ["C", "2i", 0.1155, 0.8497, 0.4747], ["C", "2i", 0.1436, 0.2393, 0.106], ["C", "2i", 0.1472, 0.8741, 0.3732], ["C", "2i", 0.1613, 0.9101, 0.8959], ["C", "2i", 0.2198, 0.2325, 0.6981], ["C", "2i", 0.2154, 0.7698, 0.0022], ["C", "2i", 0.2469, 0.2558, 0.5951], ["C", "2i", 0.2682, 0.5295, 0.3113], ["C", "2i", 0.2975, 0.8652, 0.9663], ["C", "2i", 0.2801, 0.4464, 0.3705], ["C", "2i", 0.3431, 0.6142, 0.7075], ["C", "2i", 0.352, 0.5307, 0.7665], ["C", "2i", 0.3532, 0.7298, 0.083], ["C", "2i", 0.4005, 0.2684, 0.7876], ["C", "2i", 0.4545, 0.5409, 0.2445], ["C", "2i", 0.4745, 0.3753, 0.3617], ["H", "2i", 0.0029, 0.1454, 0.7908], ["H", "2i", 0.0703, 0.3574, 0.0086], ["H", "2i", 0.1044, 0.2294, 0.4276], ["H", "2i", 0.1206, 0.5873, 0.3183], ["H", "2i", 0.1379, 0.4381, 0.4245], ["H", "2i", 0.1949, 0.672, 0.717], ["H", "2i", 0.224, 0.9851, 0.8691], ["H", "2i", 0.2113, 0.5205, 0.8204], ["H", "2i", 0.3002, 0.9255, 0.3623], ["H", "2i", 0.3163, 0.2782, 0.1339], ["H", "2i", 0.4021, 0.3036, 0.5809], ["H", "2i", 0.4693, 0.9048, 0.9954], ["H", "2i", 0.5158, 0.69, 0.5928], ["N", "2i", 0.2947, 0.6309, 0.1096], ["N", "2i", 0.46, 0.2063, 0.8565], ["N", "2i", 0.4539, 0.6329, 0.1918], ["Cl", "2i", 0.2406, 0.0824, 0.2197], ["Cl", "2i", 0.3193, 0.9028, 0.585]], "relaxed_in": "r²SCAN+rVV10", "starting_structure": "a measured one from the Crystallography Open Database"}, "values": {"r²SCAN_gap_without_the_coupling_eV": 3.2, "r²SCAN_gap_with_the_coupling_eV": 3.2, "valence_top_at": "Γ", "conduction_bottom_at": "near k = (0.46, 0.25, −0.33)", "valence_spin_splitting_meV": 0, "valence_spin_splitting_coefficient_α_eV_Å": 0, "conduction_spin_splitting_meV": 0, "conduction_spin_splitting_coefficient_α_eV_Å": 0}, "ground_state": {"method": "r²SCAN+rVV10", "program": "dft", "energy_above_hull_meV_per_atom": 290, "magnetic_order": "none"}, "notes_on_the_results": {"notes": ["Without the coupling, neither edge is a threefold level that lies clear of the other bands, so no split-off energy is given.", "The remaining notes are on the crystal's structure and ground state.", "Its volume ends 7% smaller than in the measured structure from which it began. The calculation leaves out thermal and zero-point expansion."]}, "run_times": {"this_property": ["r²SCAN single point, 2 runs (76 atoms): 23 s (16 k-points) and 51 s (60 k-points) on 16 vCPUs (Intel Xeon).", "r²SCAN single point with band energies, 3 runs (76 atoms, 16 k-points): from 19 s (bands at 15 k-points) to 71 s (bands at 86 k-points) on 16 vCPUs (Intel Xeon), summing to 2.4 min.", "r²SCAN+SOC single point with band energies (76 atoms, 16 k-points, with a search for the band edges over many further k-points): 62 s on 16 vCPUs (Intel Xeon).", "Together these used 74 vCPU-minutes."]}}